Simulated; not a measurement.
{"formula": "C26H36B10O8", "space_group": "P-1", "property": "electric field gradients and quadrupole couplings", "method": {"name": "r²SCAN+rVV10", "program": "dft", "known_error": "In our tests on 74 crystals, 83 quadrupole couplings of various elements lay typically 10% from the measured ones, and within 25% four times in five, though small ones can be far off."}, "notes": ["The gradients are for atoms at rest. Vzz is the tensor's principal value of largest size. A coupling is the size of eQVzz/h, for the isotope's tabulated quadrupole moment Q (Stone, IAEA, INDC(NDS)-0833, 2021). A site's number counts its element's sites in the structure's order.", "Our tests had no ²H. Where water or a CH₃, NH₃ or NH₄ group turns, a measured coupling is an average, and can be far smaller.", "The remaining notes are on the crystal's structure and ground state.", "In a crystal of molecules, the gap in r²SCAN+rVV10 was typically 35 to 45% narrower than by G₀W₀ in our tests."], "caution": "Some of these results are doubtful; see the notes after them.", "structure": {"cell": {"a": 6.887, "b": 10.429, "c": 10.804, "alpha": 111.12, "beta": 95.35, "gamma": 103.35}, "sites": [["C", "2i", 0.0561, 0.4896, 0.3599], ["C", "2i", 0.1191, 0.3474, 0.1306], ["C", "2i", 0.1205, 0.4792, 0.2281], ["C", "2i", 0.1712, 0.1967, 0.9069], ["C", "2i", 0.1841, 0.34, 0.0104], ["C", "2i", 0.1893, 0.6027, 0.2038], ["C", "2i", 0.2043, 0.0698, 0.6828], ["C", "2i", 0.2539, 0.4641, 0.9874], ["C", "2i", 0.2565, 0.5955, 0.0845], ["C", "2i", 0.3134, 0.1016, 0.5781], ["C", "2i", 0.3268, 0.7248, 0.0543], ["C", "2i", 0.3595, 0.0978, 0.2404], ["C", "2i", 0.37, 0.9718, 0.1205], ["H", "2i", 0.0517, 0.7502, 0.4408], ["H", "2i", 0.0416, 0.0174, 0.6434], ["H", "2i", 0.0665, 0.2486, 0.1452], ["H", "2i", 0.1752, 0.764, 0.7306], ["H", "2i", 0.1894, 0.7057, 0.2769], ["H", "2i", 0.2037, 0.0866, 0.2567], ["H", "2i", 0.2538, 0.1735, 0.5432], ["H", "2i", 0.2637, 0.3317, 0.3925], ["H", "2i", 0.2663, 0.0015, 0.7216], ["H", "2i", 0.2659, 0.9559, 0.0304], ["H", "2i", 0.3059, 0.5046, 0.7029], ["H", "2i", 0.2945, 0.0019, 0.4911], ["H", "2i", 0.304, 0.4599, 0.8945], ["H", "2i", 0.4029, 0.6452, 0.4931], ["H", "2i", 0.4114, 0.1943, 0.2204], ["H", "2i", 0.4576, 0.1108, 0.3322], ["H", "2i", 0.4757, 0.1512, 0.6192], ["H", "2i", 0.4768, 0.0179, 0.9007], ["B", "2i", 0.0293, 0.6488, 0.4689], ["B", "2i", 0.1072, 0.6574, 0.6324], ["B", "2i", 0.155, 0.3991, 0.4421], ["B", "2i", 0.1856, 0.5026, 0.6162], ["B", "2i", 0.2397, 0.5883, 0.504], ["O", "2i", 0.1149, 0.085, 0.9214], ["O", "2i", 0.2265, 0.2052, 0.7932], ["O", "2i", 0.3092, 0.8439, 0.1498], ["O", "2i", 0.3922, 0.7226, 0.9533]], "relaxed_in": "r²SCAN+rVV10", "starting_structure": "a measured one from the Crystallography Open Database"}, "values": {"sites": {"C1": {"Vzz_1e21_V_per_m2": -0.69, "asymmetry": 0.11}, "C2": {"Vzz_1e21_V_per_m2": 3.47, "asymmetry": 0.14}, "C3": {"Vzz_1e21_V_per_m2": -2.08, "asymmetry": 0.82}, "C4": {"Vzz_1e21_V_per_m2": -3.39, "asymmetry": 0.89}, "C5": {"Vzz_1e21_V_per_m2": 2.17, "asymmetry": 0.63}, "C6": {"Vzz_1e21_V_per_m2": 3.34, "asymmetry": 0.08}, "C7": {"Vzz_1e21_V_per_m2": 4.79, "asymmetry": 0.11}, "C8": {"Vzz_1e21_V_per_m2": 3.76, "asymmetry": 0.11}, "C9": {"Vzz_1e21_V_per_m2": 2.2, "asymmetry": 0.62}, "C10": {"Vzz_1e21_V_per_m2": 0.63, "asymmetry": 0.44}, "C11": {"Vzz_1e21_V_per_m2": -3.25, "asymmetry": 0.96}, "C12": {"Vzz_1e21_V_per_m2": 0.61, "asymmetry": 0.44}, "C13": {"Vzz_1e21_V_per_m2": 5.26, "asymmetry": 0.09}, "H1": {"Vzz_1e21_V_per_m2": 2.05, "asymmetry": 0.05, "isotope": "2H", "quadrupole_coupling_size_MHz": 0.142, "highest_NQR_line_MHz": 0.108}, "H2": {"Vzz_1e21_V_per_m2": 2.69, "asymmetry": 0.08, "isotope": "2H", "quadrupole_coupling_size_MHz": 0.186, "highest_NQR_line_MHz": 0.143}, "H3": {"Vzz_1e21_V_per_m2": 2.8, "asymmetry": 0.04, "isotope": "2H", "quadrupole_coupling_size_MHz": 0.193, "highest_NQR_line_MHz": 0.147}, "H4": {"Vzz_1e21_V_per_m2": 2.03, "asymmetry": 0.05, "isotope": "2H", "quadrupole_coupling_size_MHz": 0.14, "highest_NQR_line_MHz": 0.107}, "H5": {"Vzz_1e21_V_per_m2": 2.89, "asymmetry": 0.05, "isotope": "2H", "quadrupole_coupling_size_MHz": 0.2, "highest_NQR_line_MHz": 0.152}, "H6": {"Vzz_1e21_V_per_m2": 2.81, "asymmetry": 0.02, "isotope": "2H", "quadrupole_coupling_size_MHz": 0.194, "highest_NQR_line_MHz": 0.147}, "H7": {"Vzz_1e21_V_per_m2": 2.8, "asymmetry": 0.02, "isotope": "2H", "quadrupole_coupling_size_MHz": 0.194, "highest_NQR_line_MHz": 0.146}, "H8": {"Vzz_1e21_V_per_m2": 2.07, "asymmetry": 0.04, "isotope": "2H", "quadrupole_coupling_size_MHz": 0.143, "highest_NQR_line_MHz": 0.108}, "H9": {"Vzz_1e21_V_per_m2": 2.71, "asymmetry": 0.08, "isotope": "2H", "quadrupole_coupling_size_MHz": 0.188, "highest_NQR_line_MHz": 0.144}, "H10": {"Vzz_1e21_V_per_m2": 2.65, "asymmetry": 0.09, "isotope": "2H", "quadrupole_coupling_size_MHz": 0.183, "highest_NQR_line_MHz": 0.141}, "H11": {"Vzz_1e21_V_per_m2": 2.05, "asymmetry": 0.04, "isotope": "2H", "quadrupole_coupling_size_MHz": 0.141, "highest_NQR_line_MHz": 0.108}, "H12": {"Vzz_1e21_V_per_m2": 2.82, "asymmetry": 0.02, "isotope": "2H", "quadrupole_coupling_size_MHz": 0.195, "highest_NQR_line_MHz": 0.147}, "H13": {"Vzz_1e21_V_per_m2": 2.86, "asymmetry": 0.02, "isotope": "2H", "quadrupole_coupling_size_MHz": 0.198, "highest_NQR_line_MHz": 0.149}, "H14": {"Vzz_1e21_V_per_m2": 2.05, "asymmetry": 0.03, "isotope": "2H", "quadrupole_coupling_size_MHz": 0.142, "highest_NQR_line_MHz": 0.107}, "H15": {"Vzz_1e21_V_per_m2": 2.76, "asymmetry": 0.02, "isotope": "2H", "quadrupole_coupling_size_MHz": 0.191, "highest_NQR_line_MHz": 0.144}, "H16": {"Vzz_1e21_V_per_m2": 2.82, "asymmetry": 0.03, "isotope": "2H", "quadrupole_coupling_size_MHz": 0.195, "highest_NQR_line_MHz": 0.148}, "H17": {"Vzz_1e21_V_per_m2": 2.83, "asymmetry": 0.02, "isotope": "2H", "quadrupole_coupling_size_MHz": 0.195, "highest_NQR_line_MHz": 0.148}, "H18": {"Vzz_1e21_V_per_m2": 2.69, "asymmetry": 0.08, "isotope": "2H", "quadrupole_coupling_size_MHz": 0.186, "highest_NQR_line_MHz": 0.143}, "B1": {"Vzz_1e21_V_per_m2": -1.38, "asymmetry": 0.59, "Vzz_axis": "towards a neighbouring H", "isotope": "11B", "quadrupole_coupling_size_MHz": 1.35, "highest_NQR_line_MHz": 0.714}, "B2": {"Vzz_1e21_V_per_m2": -1.52, "asymmetry": 0.52, "Vzz_axis": "towards a neighbouring H", "isotope": "11B", "quadrupole_coupling_size_MHz": 1.5, "highest_NQR_line_MHz": 0.781}, "B3": {"Vzz_1e21_V_per_m2": -1.55, "asymmetry": 0.52, "Vzz_axis": "towards a neighbouring H", "isotope": "11B", "quadrupole_coupling_size_MHz": 1.52, "highest_NQR_line_MHz": 0.793}, "B4": {"Vzz_1e21_V_per_m2": -1.61, "asymmetry": 0.52, "Vzz_axis": "towards a neighbouring H", "isotope": "11B", "quadrupole_coupling_size_MHz": 1.58, "highest_NQR_line_MHz": 0.824}, "B5": {"Vzz_1e21_V_per_m2": -1.53, "asymmetry": 0.57, "Vzz_axis": "towards a neighbouring H", "isotope": "11B", "quadrupole_coupling_size_MHz": 1.51, "highest_NQR_line_MHz": 0.792}, "O1": {"Vzz_1e21_V_per_m2": -14.8, "asymmetry": 0.04, "isotope": "17O", "quadrupole_coupling_size_MHz": 9.15, "highest_NQR_line_MHz": 2.74}, "O2": {"Vzz_1e21_V_per_m2": 15.4, "asymmetry": 0.39, "isotope": "17O", "quadrupole_coupling_size_MHz": 9.52, "highest_NQR_line_MHz": 2.77}, "O3": {"Vzz_1e21_V_per_m2": 14.6, "asymmetry": 0.4, "isotope": "17O", "quadrupole_coupling_size_MHz": 9.02, "highest_NQR_line_MHz": 2.63}, "O4": {"Vzz_1e21_V_per_m2": -15.1, "asymmetry": 0.02, "isotope": "17O", "quadrupole_coupling_size_MHz": 9.36, "highest_NQR_line_MHz": 2.81}}}, "ground_state": {"method": "r²SCAN+rVV10", "program": "dft", "energy_above_hull_meV_per_atom": 311, "magnetic_order": "none"}, "notes_on_the_results": {"notes": ["By Löwdin's projections, B3's p orbital along the axis of Vzz holds 0.99 electrons, and the two across it 0.68 each on average; B4's p orbital along the axis of Vzz holds 0.99 electrons, and the two across it 0.66 each on average; B5's p orbital along the axis of Vzz holds 0.99 electrons, and the two across it 0.67 each on average. These counts move charge from anions to cations, so they compare only between sites with like neighbours, and to about 0.03 electron. In our tests such counts followed large changes of a gradient, but not always those of about 10%.", "Where the asymmetry is near 1, Vzz's sign and axis say little."]}, "run_times": {"this_property": ["r²SCAN+rVV10 single point with electric field gradients (80 atoms, 60 k-points): 35 s on 16 vCPUs (Intel Xeon).", "r²SCAN+rVV10 single point (80 atoms, 60 k-points): 32 s on 16 vCPUs (AMD EPYC).", "Together these used 18 vCPU-minutes."]}}